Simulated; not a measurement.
{"formula": "NiFe2(PO4)3", "space_group": "R-3c", "property": "lattice thermal conductivity", "of": {"temperature_K": 300}, "method": {"name": "the phonons' Boltzmann equation with three-phonon, four-phonon and isotope scattering but none by electrons or spins, and wave-like tunnelling between branches, on forces from r²SCAN+U", "program": "The DFT code, phono3py 4.13 and FourPhonon 1.3, with our own scripts for the force constants", "known_error": "In our test on six metals, against the lattice's part in published calculations that have the electrons' scattering, three came within 15% and three were about 2 to 4 times too high, and four carbides and nitrides that we checked for their high values were 4 to 9 times too high."}, "notes": ["The crystal is taken as perfectly ordered, and any mixing of its elements on one kind of site, as in a solid solution, would usually lower the conductivity, and greatly if their masses differ widely.", "The conductivity is a mean over directions, for the perfect lattice as it is at 0 K, whether or not that survives to this temperature.", "The force constants were fitted to the forces in 40 randomly displaced supercells, without the long-range forces of Born charges, which need a gap.", "The forces are those of the ferromagnetic state that was calculated, at 0 K. Heat that the spins carry is left out, and so is their scattering of phonons. That scattering would lower the lattice's part, above all where the spins are disordered.", "The strongest bonds set the cubic forces' share, which says little of a loosely held atom.", "The carriers' medians are weighted by the heat that each mode carries, and that of the free path needn't be the product of the other two. These medians follow whichever modes still carry the heat, so more scattering can raise them.", "Branches are counted from the lowest at each wavevector.", "The phonons' mesh has 225 wavevectors, and a listed mode's share of the heat is that of all its equivalent wavevectors together. The modes nearest Γ also stand for the longer waves that the mesh misses, so their shares, and those of the lowest frequencies, depend on the mesh. The four-phonon rates are sampled at random, so the lifetime and share of a mode that is scattered mostly that way can be far off.", "Tunnelling between branches is in the conductivity, and is left out of the shares of the heat and of the medians.", "An element's sites are numbered in the order in which the structure lists them.", "The heat capacity and the diffusivity too are the vibrations' alone.", "The supercells' electrons are smeared by 0.2 eV, which weakens any anomaly that comes from the Fermi surface.", "Wavevectors q are in the reciprocal axes of the conventional cell.", "The remaining notes are on the crystal's structure and ground state.", "r²SCAN+U can choose the wrong magnetic order, or give one to a crystal that really has none."], "caution": "Some of these results are doubtful; see the notes after them.", "structure": {"cell": {"a": 8.539, "c": 20.383}, "sites": [["Ni", "6b", 0, 0, 0], ["Fe", "12c", 0, 0, 0.144], ["P", "18e", 0.2966, 0, 0.25], ["O", "36f", 0.0092, 0.2014, 0.3116], ["O", "36f", 0.0148, 0.1802, 0.926]], "relaxed_in": "r²SCAN+U (U = 2.4 eV on Ni and 2.5 eV on Fe)", "starting_structure": "a calculated one from the Materials Project"}, "values": {"conductivity_W_per_m_K": 2.3, "conductivity_by_axis_W_per_m_K": {"a": 2.3, "b": 2.3, "c": 2.4}, "isotopically_pure_conductivity_W_per_m_K": 2.3, "conductivity_in_100_nm_grains_W_per_m_K": 1.9, "conductivity_by_axis_within_one_100_nm_grain_W_per_m_K": {"a": 1.9, "b": 1.9, "c": 1.9}, "frequency_below_which_heat_is_carried_in_100_nm_grains_cm-1": {"50%": 72, "90%": 190}, "percent_of_heat_by_the_lowest_three_branches_in_100_nm_grains": 56, "lattice_thermal_diffusivity_mm2_per_s": 0.99, "isochoric_heat_capacity_MJ_per_m3_K": 2.36, "heat_carriers": {"median_free_path_nm": 22, "median_speed_km_per_s": 3.5, "median_lifetime_ps": 4.7, "percent_of_heat_capacity_that_carries_half_the_heat": 0.41}, "frequency_below_which_heat_is_carried_cm-1": {"50%": 65, "90%": 175}, "percent_of_heat_by_frequency_cm-1": {"0 to 50": 38, "50 to 75": 23, "75 to 100": 8, "100 to 125": 10, "125 to 150": 8, "150 to 175": 4, "175 to 200": 3, "200 to 225": 2, "over 225": 5}, "percent_of_heat_by_branch": {"1": 19, "2": 29, "3": 17, "4": 1, "5": 1, "6": 1, "7 to 108": 32}, "modes_that_carry_the_most_heat": [{"branch": 2, "at": "q = (1/5, 0, 0)", "equivalent_wavevectors": 6, "frequency_cm-1": 36, "speed_km_per_s": 4.0, "lifetime_ps": 17, "percent_of_heat": 8.4}, {"branch": 3, "at": "q = (0, 0, 1/3)", "equivalent_wavevectors": 2, "frequency_cm-1": 40, "speed_km_per_s": 7.2, "lifetime_ps": 20, "percent_of_heat": 5.8}, {"branch": 3, "at": "q = (1/5, 0, 0)", "equivalent_wavevectors": 6, "frequency_cm-1": 68, "speed_km_per_s": 6.2, "lifetime_ps": 4.7, "percent_of_heat": 5.5}, {"branch": 1, "at": "q = (0, 1/5, 1/3)", "equivalent_wavevectors": 6, "frequency_cm-1": 41, "speed_km_per_s": 3.8, "lifetime_ps": 13, "percent_of_heat": 4.5}, {"branch": 2, "at": "q = (0, 1/5, 1/3)", "equivalent_wavevectors": 6, "frequency_cm-1": 42, "speed_km_per_s": 4.0, "lifetime_ps": 11, "percent_of_heat": 4.3}, {"branch": 2, "at": "q = (1/5, 0, 1/3)", "equivalent_wavevectors": 6, "frequency_cm-1": 40, "speed_km_per_s": 3.8, "lifetime_ps": 11, "percent_of_heat": 4.1}, {"branch": 1, "at": "q = (1/5, 0, 1/3)", "equivalent_wavevectors": 6, "frequency_cm-1": 40, "speed_km_per_s": 3.8, "lifetime_ps": 9.8, "percent_of_heat": 3.5}, {"branch": 2, "at": "q = (1/5, 0, 2/3)", "equivalent_wavevectors": 6, "frequency_cm-1": 57, "speed_km_per_s": 3.7, "lifetime_ps": 11, "percent_of_heat": 2.8}], "heat_capacity_weighted_anharmonic_linewidth_percent_of_frequency": 3.3, "cubic_forces_at_classical_thermal_displacements_percent_of_harmonic": 16, "four_phonon_percent_of_heat_carrying_phonons_scattering": 24, "tunnelling_percent_of_conductivity": 25}, "ground_state": {"method": "r²SCAN+U", "program": "dft", "energy_above_hull_meV_per_atom": 67, "magnetic_order": "ferromagnetic"}, "notes_on_the_results": {"notes": ["In r²SCAN+U the crystal has no gap, or one of under 0.1 eV. Heat that electrons carry, which is most of a good metal's, is left out, and so is their scattering of phonons. In our test, InAs, InSb and black phosphorus, whose calculated gaps are under 0.1 eV, came within 13% of their measured conductivities. Cu, TiC and θ-TaN came within 15% of the lattice's part in published calculations that have that scattering, but W was 4 times as high. Al was about 2 to 3.5 times as high as published even without it. TiN, HfN, TaC and NbC, which were checked for their high values, were 4 to 9 times as high as published lattice parts.", "The conductivity would be 29% higher without four-phonon scattering, and unchanged in the relaxation-time approximation.", "Our own correction for the longest sound waves, which phono3py's mesh samples poorly, gives 12% of the conductivity.", "The grains' walls are taken to scatter every phonon. The conductivity in grains includes 0.58 W/(m K) of tunnelling, which was calculated again with the walls' scattering added to the modes' widths. The values by axis within one grain include tunnelling.", "Tunnelling isn't calculated again for the mean values without four-phonon scattering and with one isotope of each element, but is held at 0.58 W/(m K).", "By the fitted force constants, the lowest optical mode at Γ is 83 cm⁻¹, with 84% of its kinetic energy on O (78% on O1); and the lowest mode of the waves that double the cell, at q = (1/2, 0, 1/2), is 64 cm⁻¹, with 61% of its kinetic energy on O (44% on O1 and 18% on O2), 17% on Fe and 13% on P. A mode can be low because its atoms are heavy, so these shares needn't show which atom is held most loosely.", "A separate calculation of its harmonic spectrum, by frozen waves, found no imaginary mode at its own wavevectors.", "The remaining notes are on the crystal's structure and ground state.", "The ground state's Fermi level lies about 0.2 eV below a gap of about 2.4 eV, with 2 holes between them for every 36 atoms.", "The crystal comes out as a metal with its U, which suits insulators: a U favours moments, and an order of charges or orbitals that would open a gap can be missed."]}, "run_times": {"this_property": ["Drawing of randomly displaced supercells: 3 s on 4 vCPUs (AMD EPYC).", "r²SCAN+U single point, 44 runs (spin-polarised): from 71 s (108 atoms, 18 k-points) to 23 min (180 atoms, 24 k-points) on 16 vCPUs, summing to 4.7 h.", "phono3py and FourPhonon, phonon Boltzmann transport with three-phonon scattering and randomly sampled four-phonon processes, after a fit of force constants to given forces (36 atoms, 225 three-phonon q-points): 7.8 min on 16 vCPUs (AMD EPYC).", "Together these used 77 vCPU-hours."]}}